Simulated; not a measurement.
{"formula": "Tm2Au2Sn", "space_group": "P4_2/mnm", "property": "electron–phonon coupling and superconductivity", "method": {"name": "Harmonic phonons and their coupling to the electrons by linear response in r²SCAN, without spin–orbit coupling, and then the isotropic Eliashberg equations, with an assumed μ* of 0.13, the conventional value (arXiv:cond-mat/9604124), which we take at the phonons' root mean square energy", "program": "our DFT code", "known_error": "In our tests on 39 superconductors it gave 0.3 to 5.5 times the measured transition temperature, and typically 1.3 times, on 20 its λ was typically 1.5 times the value inferred from experiment, and a few metals that hardly superconduct, or don't, got transitions of up to 12 K, but no crystal in those tests has 4f moments."}, "notes": ["The mesh of phonons stands for a supercell 13 Å wide. The electrons' smearing of 0.4 eV, with which the phonons were calculated, can hide a weak charge-density wave. For the sums over the Fermi surface, the phonons and their coupling were interpolated onto a much denser mesh.", "The 4f moments of Tm, which would break the pairs and could remove any transition, are left out. Spin–orbit coupling is left out, which may matter with Au.", "A transition temperature of zero means that none was found down to 0.1 K.", "Our own script gets the gap at 0 K, which is Δ and not 2Δ, from the isotropic transition by Mitrović's fit, the coherence length from that gap, and the penetration depth from λ and the plasma energy, as means over directions for a crystal without defects.", "The remaining notes are on the crystal's structure and ground state.", "Tm is calculated as trivalent, with its 4f electrons held in the core, so their moment and levels are left out. Its PAW file is pslibrary's, regenerated with an added f projector that was set by agreement with VASP.", "The ground state's values with spin–orbit coupling are our DFT code's without it, plus the changes that VASP finds in r²SCAN, since our DFT code can't add it with our PAW files that hold 4f electrons in the core."], "caution": "Some of these results are doubtful; see the notes after them.", "values": {"electron_phonon_coupling_lambda": 0.41, "lambda_by_the_element_that_moves": {"Tm": 0.16, "Au": 0.15, "Sn": 0.1}, "three_lowest_branches_share_of_lambda_percent": 19, "most_strongly_coupled_share_of_the_zone_that_gives_half_of_lambda_percent": 39, "superconducting_temperature_without_4f_moments_K": 0.17, "superconducting_temperature_at_other_mu_star_without_4f_moments_K": {"0.10": 0.38, "0.16": 0}, "superconducting_temperature_anisotropic_without_4f_moments_K": 0.39, "superconducting_temperature_by_mcmillans_formula_without_4f_moments_K": 0.19, "superconducting_temperature_by_allen_and_dynes_formula_without_4f_moments_K": 0.19, "superconducting_gap_without_4f_moments_meV": 0.025, "london_penetration_depth_without_4f_moments_nm": 71, "coherence_length_without_4f_moments_nm": 3300, "sommerfeld_coefficient_with_phonon_enhancement_mJ_per_K2_per_mol_of_formula_units": 4.8, "states_of_both_spins_at_fermi_level_per_eV_per_atom": 0.29, "plasma_energy_eV": 3.3, "root_mean_square_fermi_speed_1e6_m_per_s": 0.57, "coupling_weighted_logarithmic_mean_phonon_energy_meV": 7.5, "coupling_weighted_root_mean_square_phonon_energy_meV": 9.1, "lambda_times_mean_square_phonon_energy_meV2": 34, "phonon_energy_below_which_half_of_lambda_lies_meV": 7.7, "highest_phonon_energy_meV": 19}, "structure": {"cell": {"a": 7.775, "c": 7.37}, "sites": [["Tm", "4f", 0.1567, 0.1567, 0], ["Tm", "4g", 0.3172, 0.6828, 0], ["Au", "8j", 0.3716, 0.3716, 0.2222], ["Sn", "4d", 0, 0.5, 0.25]], "relaxed_in": "r²SCAN", "starting_structure": "a calculated one from the Materials Project"}, "ground_state": {"method": "r²SCAN", "program": "our DFT code", "energy_above_hull_meV_per_atom": 36, "magnetic_order_without_4f_moments": "none"}, "notes_on_the_results": {"notes": ["The anisotropic transition temperature is from equations that let the gap vary over the Fermi surface, and follow the density of states away from the Fermi level. At a quarter of that temperature, the middle 90% of the states at the Fermi level have gaps of 0.018 to 0.078 meV, a spread of 144% of their mean. With a transition under 1 K, that spread is unsure, and isn't among the values.", "With an eighth of the points on the mesh for the Fermi surface, λ comes out 4% higher, and the transition within 0.1 K. The full mesh's density of states is within 3% of the converged one. The phonons' own mesh wasn't refined. At q = (0, 0, 0.5), q = (0.5, 0, 0) and q = (0.5, 0.5, 0.5) in the reciprocal axes of the cell that is given, where a distortion would double the primitive cell, the phonons are merely interpolated, so an instability there could be missed."]}, "run_times": {"this_property": ["Our DFT code, r²SCAN single point (20 atoms, 3×3×3 k-mesh): 17 s on 4 vCPUs (Intel Xeon).", "Our DFT code, r²SCAN single point (20 atoms, 200 k-points): 19 s on 16 vCPUs (Intel Xeon).", "Our DFT code, r²SCAN relaxation (20 atoms, 5×5×5 k-mesh, 2 steps): 19 s on 16 vCPUs (Intel Xeon).", "Our DFT code, r²SCAN DFPT electron–phonon coupling with its ground state, Boltzmann resistivity and Eliashberg equations (20 atoms, 108 k-points, 4-point q-mesh, 864-point fine k- and q-mesh): 2.9 h on 60 vCPUs (Intel Xeon).", "Together these used 176 vCPU-hours."]}}